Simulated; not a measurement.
{"formula": "Nb2NiS6", "space_group": "C2/m", "property": "one free layer's structure and bands, and the energy to peel it off the crystal", "method": {"name": "r²SCAN+rVV10", "program": "dft", "known_error": "In our tests its exfoliation energies lay within the wide scatter of measurements for three crystals and 35% under the one measurement for a fourth, and of gapless layers only graphene has been compared, whose work function it put 0.3 eV too low."}, "notes": ["The layer's values leave out spin–orbit coupling.", "The shortest contact between the crystal's layers is S–S.", "The layer was relaxed with about 14 Å of vacuum between its images, keeping its symmetry, and wasn't tested for distortions or unstable vibrations. Its cell is converged to about 0.3% by its stress, with any steps made between relaxations in fixed cells.", "The space group and the ground state are the bulk crystal's, as are the sizes of the errors in the later notes, though their warnings about the method hold for the layer too."], "caution": "Some of these results are doubtful; see the notes after them.", "structure": {"free_layer": {"layer_group_in_its_standard_setting": "c2/m11", "cell": {"a": 3.28, "b": 8.961, "gamma": 100.54}, "columns": ["element", "x", "y", "height_Å"], "atoms": [["Ni", 0.0, 0.0, 0.0], ["Nb", 0.3523, 0.7046, -0.461], ["Nb", 0.6477, 0.2954, 0.461], ["S", 0.9272, 0.8544, -1.77], ["S", 0.7573, 0.5146, -1.302], ["S", 0.1022, 0.2044, -1.241], ["S", 0.8978, 0.7956, 1.241], ["S", 0.2427, 0.4854, 1.302], ["S", 0.0728, 0.1456, 1.77]], "relaxed_in": "r²SCAN+rVV10"}, "bulk_crystal": {"cell": {"a": 11.901, "b": 3.283, "c": 9.881, "beta": 117.76}, "sites": [["Ni", "2a", 0, 0, 0], ["Nb", "4i", 0.3178, 0, 0.7115], ["S", "4i", 0.0065, 0, 0.2256], ["S", "4i", 0.2071, 0, 0.1171], ["S", "4i", 0.3418, 0, 0.4619]], "relaxed_in": "r²SCAN+rVV10", "starting_structure": "a calculated one from the Open Quantum Materials Database"}}, "values": {"exfoliation_energy_meV_per_Å2": 21.9, "exfoliation_energy_meV_per_atom": 71, "layer_band_gap_eV": 0.0, "layer_states_at_fermi_level_per_eV_per_atom": 0.17, "layer_band_overlap_eV": 0.44, "layer_work_function_eV": 5.82, "layer_magnetic_order": "none", "layer_thickness_between_outermost_nuclei_Å": 3.54, "layer_strain_when_freed_percent": {"least": -0.4, "greatest": -0.1}, "layer_spacing_in_the_crystal_Å": 5.88, "shortest_contact_between_layers_Å": 3.36}, "ground_state": {"method": "r²SCAN+rVV10", "program": "dft", "energy_above_hull_meV_per_atom": 14, "magnetic_order": "none"}, "notes_on_the_results": {"notes": ["The layer's bands overlap only slightly, and the method makes gaps too narrow, so the real layer may have one."]}, "run_times": {"this_property": ["r²SCAN+rVV10 single point, 14 runs (9 atoms): from 10 s (119 k-points, cell with vacuum) to 32 s (1,428 k-points) on 16 vCPUs (AMD EPYC), summing to 5.4 min.", "r²SCAN+rVV10 relaxation in a fixed cell, 4 runs (9 atoms, 119 k-points, cell with vacuum, 4 steps): 15 to 17 s each on 16 vCPUs (AMD EPYC), summing to 65 s.", "r²SCAN+rVV10 single point with band energies, 3 runs (9 atoms, 119 k-points, cell with vacuum): from 16 s (bands at 157 k-points) to 17 s (bands at 30 k-points) on 16 vCPUs, summing to 49 s.", "Together these used 1.9 vCPU-hours."]}}